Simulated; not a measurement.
{"formula": "CdS", "space_group": "R3m", "property": "relaxed structure and formation energy", "method": {"name": "r²SCAN+rVV10", "program": "dft", "known_error": "On compounds with a large volume per atom in our tests, it missed measured formation enthalpies by 0.06 eV per atom and volumes by 1.7% on average. Its competing phases and elements may have used any of our builds. Put on one zero, their energies agreed within 0.13 meV per atom in nine of ten, but about one magnetic run in fifty ended in another state."}, "notes": ["A learned potential took the relaxation's first steps, and DFT finished it. No distortion of lower symmetry was looked for, except any that an order of spins or orbitals brings, so the crystal may be unstable against one.", "The hull is built from a list of measured and predicted phases of these elements, in the same method. Most of those were relaxed by a learned potential and then loosely by DFT, which in a few left the potential's cell as it was.", "A label such as Cd1 counts that element's sites, in the structure's order.", "The formation energy is relative to hcp Cd and orthorhombic S₈.", "The gap in r²SCAN+rVV10 is typically 20 to 30% too narrow, by our tests."], "values": {"formation_energy_eV_per_atom": -0.785, "energy_above_hull_meV_per_atom": 0, "cohesive_energy_eV_per_atom": 2.99, "band_gap_eV": 1.59, "gap_is_direct": true, "least_direct_gap_eV": 1.59, "density_g_per_cm3": 4.79, "volume_Å3_per_atom": 25.04, "magnetic_order": "none", "dimensions_of_bonding": 3, "is_polar": true, "nearest_neighbours_Å": {"Cd–S": 2.53}, "neighbours": {"Cd1, Cd2, Cd3, Cd4 and Cd5": "4 S at 2.53 to 2.54 Å [CdS₄ tetrahedron]", "S1, S2, S3, S4 and S5": "4 Cd at 2.53 to 2.54 Å"}, "lowest_mixture_of_other_formulas": [{"formula": "CdS2", "space_group": "Pa-3", "share_of_atoms": 0.5, "formation_energy_eV_per_atom": -0.504, "structure_is_from": "the Materials Project"}, {"formula": "Cd2S", "space_group": "P3m1", "share_of_atoms": 0.5, "formation_energy_eV_per_atom": -0.277, "structure_is_from": "the Materials Project"}], "energy_above_that_mixture_meV_per_atom": -395}, "measured": ["Measured on CdS (wurtzite, P63mc): band gap 2.5 eV (bulk).", "Measured on CdS (P63mc): band gap 2.4 eV (bulk).", "Measured on CdS (P63mc): band gap 2.42 eV (bulk).", "Measured on CdS (hexagonal, P63mc): band gap 2.42 eV.", "Measured on CdS (P63mc): cohesive energy 2.84 eV per atom (heats of formation).", "Measured on CdS (phase not stated): cohesive energy 128 kcal/mol, or 2.78 eV per atom (atomization energy per formula unit).", "Measured on CdS (P63mc): cohesive energy 538 kJ/mol (heats of formation).", "Measured on CdS (greenockite, hexagonal, P63mc): density 4.82 g/cm³.", "Measured on CdS (phase not stated): density 4.82 g/cm³ (single crystal, hexagonal, class 6mm).", "Measured on CdS (hexagonal, P63mc): formation enthalpy -149.4 kJ/mol (298 K).", "Measured on CdS (P63mc): formation enthalpy -34.6 kcal/mol, or -0.75 eV/atom (291 K).", "Measured on CdS (P63mc): formation enthalpy -144 kJ/mol, or -0.746 eV/atom (298 K).", "Measured on CdS (F-43m): volume 24.81 Å³/atom (diffraction)."], "structure": {"cell": {"a": 4.142, "c": 50.553}, "sites": [["Cd", "3a", 0, 0, 0], ["Cd", "3a", 0, 0, 0.1333], ["Cd", "3a", 0, 0, 0.2666], ["Cd", "3a", 0, 0, 0.4], ["Cd", "3a", 0, 0, 0.5333], ["S", "3a", 0, 0, 0.0502], ["S", "3a", 0, 0, 0.1835], ["S", "3a", 0, 0, 0.3168], ["S", "3a", 0, 0, 0.4502], ["S", "3a", 0, 0, 0.5835]], "relaxed_in": "r²SCAN+rVV10", "before_relaxation": {"source": "a calculated one from the Alexandria database", "space_group": "R3m", "cell": {"a": 4.195, "c": 51.26}, "sites": [["Cd", "3a", 0, 0, 0], ["Cd", "3a", 0, 0, 0.1333], ["Cd", "3a", 0, 0, 0.2666], ["Cd", "3a", 0, 0, 0.4], ["Cd", "3a", 0, 0, 0.5333], ["S", "3a", 0, 0, 0.0501], ["S", "3a", 0, 0, 0.1835], ["S", "3a", 0, 0, 0.3167], ["S", "3a", 0, 0, 0.4501], ["S", "3a", 0, 0, 0.5835]]}}, "notes_on_the_results": {"notes": ["Through its 4 S, each Cd shares corners with 12 Cd (Cd–S–Cd 109 to 110°).", "Another structure of this formula, a measured one (COD 1011054) in space group P6_3mc, is level with the crystal, and has nearly the same volume.", "No moments survive from a start with parallel spins.", "The band gap is direct, at Γ."]}, "run_times": {"relaxation_and_ground_state": ["The learned potential PET-MAD, first guess at the structure, which DFT may not use (10 atoms): 12 s on 4 vCPUs (AMD EPYC).", "r²SCAN+rVV10 single point, 2 runs (10 atoms): 16 s (49 k-points, spin-polarised) and 18 s (196 k-points) on 4 vCPUs (AMD EPYC).", "r²SCAN+rVV10 relaxation (10 atoms, 49 k-points, 5 steps): 16 s on 4 vCPUs (AMD EPYC).", "r²SCAN+rVV10 single point with band energies, 2 runs (10 atoms, 49 k-points): 8 s (bands at 3 k-points) and 13 s (bands at 28 k-points) on 4 vCPUs (AMD EPYC).", "Together these used 5.5 vCPU-minutes."]}}